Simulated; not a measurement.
{"formula": "ScZnInGa", "space_group": "Pmmm", "property": "Bader charges", "method": {"name": "r²SCAN, with Bader's analysis of the density", "program": "our DFT code", "known_error": "In our tests on over 100 crystals, our DFT code's and VASP's mean charges of an element differed by 0.01 e in the median, and by about 0.3 e at most, in perchlorates, where our DFT code's match a calculation with all the electrons."}, "notes": ["A Bader charge is not an oxidation state: in a salt it's usually smaller, and in an alloy it also counts how the atoms share the space.", "Our own script averages the atoms' charges, and gives any maximum of the density on a bond between two like atoms of a non-metal or metalloid to those atoms.", "Electrons between the atoms, as in an electride, count as an atom's unless the density has a maximum there."], "values": {"mean_charges_e": {"Sc": 1.41, "Zn": -0.36, "In": -0.38, "Ga": -0.67}, "mean_basin_volumes_Å3": {"Sc": 11.8, "Zn": 18.1, "In": 22.6, "Ga": 21.0}}, "structure": {"cell": {"a": 4.123, "b": 4.163, "c": 4.287}, "sites": [["Sc", "1a", 0, 0, 0], ["Zn", "1d", 0.5, 0, 0.5], ["In", "1g", 0, 0.5, 0.5], ["Ga", "1f", 0.5, 0.5, 0]], "relaxed_in": "r²SCAN", "starting_structure": "a calculated one from the Alexandria database"}, "ground_state": {"method": "r²SCAN", "program": "our DFT code", "energy_above_hull_meV_per_atom": 36, "magnetic_order": "none"}, "run_times": {"this_property": ["Our DFT code, r²SCAN single point with Bader charges (4 atoms, 2,904 k-points): 27 s on 4 vCPUs (AMD EPYC)."]}}